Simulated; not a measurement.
{"formula": "TiNbSb", "space_group": "Pnma", "property": "Mössbauer parameters", "of": {"nucleus": "121Sb"}, "method": {"name": "r²SCAN", "program": "dft", "known_error": "In our tests its isomer shifts missed 16 measured ones by 0.5 mm/s on average, and its quadrupole couplings missed 83 measured ones of various elements, three of them Sb's, by 10% in the median."}, "notes": ["The parameters are for atoms at rest. Velocities are for the γ ray of 37.13 keV. The coupling is eQVzz, for the ground level's tabulated quadrupole moment Q of −543 mb (Stone, IAEA, INDC(NDS)-0833, 2021).", "The isomer shift is against InSb, from the density at the nucleus by a straight line that is fitted to the measured shifts of 16 sites. In our tests that line put InSb itself at +0.47 mm/s, and not at zero. How well it ranks similar crystals hasn't been tested.", "Spin–orbit coupling is left out, which can move the gradients at and beside Sb. In our tests it moved some heavy elements' by next to nothing, and Bi's in Bi₂Se₃ by over half.", "Where the asymmetry is near 1, the signs and Vzz's axis say little."], "structure": {"cell": {"a": 7.08, "b": 3.647, "c": 8.947}, "sites": [["Ti", "4c", 0.078, 0.25, 0.1946], ["Nb", "4c", 0.1222, 0.25, 0.5743], ["Sb", "4c", 0.2147, 0.25, 0.8791]], "relaxed_in": "r²SCAN", "starting_structure": "a guess, made by putting other elements into a known structure and scaling its cell"}, "values": {"sites": {"Sb": {"isomer_shift_mm_per_s": 2.29, "quadrupole_coupling_mm_per_s": -2.54, "Vzz_1e21_V_per_m2": 5.79, "asymmetry": 0.88, "Vzz_axis": "at 84° to its shortest bond (to Nb)"}}}, "ground_state": {"method": "r²SCAN", "program": "dft", "energy_above_hull_meV_per_atom": 69, "magnetic_order": "none"}, "notes_on_the_results": {"notes": ["By Löwdin's projections, Sb's valence shell holds 1.46 s and 3.71 p electrons, of which the p orbital along the axis of Vzz holds 1.24 electrons, and the two across it 1.23 each on average. These counts move charge from anions to cations, so they compare only between sites with like neighbours, and to about 0.03 electron. In our tests an imbalance of under 0.2 electron followed the gradient poorly. In a few test crystals an s electron was worth about −19 mm/s of shift, and a p electron +1."]}, "run_times": {"this_property": ["r²SCAN single point with electric field gradients (12 atoms, 840 k-points): 10 s on 16 vCPUs (AMD EPYC).", "r²SCAN single point with electric field gradients (12 atoms, 360 k-points): 41 s on 4 vCPUs (Intel Xeon).", "r²SCAN single point (12 atoms, 360 k-points): 62 s on 4 vCPUs (Intel Xeon).", "Together these used 9.5 vCPU-minutes."]}}